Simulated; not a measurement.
{"formula": "LiSr2MnH6", "space_group": "Fm-3m", "property": "spin–orbit splittings at the band edges", "method": {"name": "r²SCAN with spin–orbit coupling", "program": "dft", "known_error": "In our tests on 11 semiconductors with no atom heavier than tellurium, r²SCAN's split-off energies were typically 5% under the measured ones (in Carrier and Wei, arXiv:cond-mat/0403409), while its gaps are usually too narrow, and its spin splittings have had only one test against measurement (Sakano et al., arXiv:1205.3005)."}, "notes": ["The bands, and so the gap, were made self-consistent with spin–orbit coupling, with no atom moved.", "The crystal has an inversion, which with time reversal keeps every level twofold, so no band's spins are split.", "The remaining notes are on the crystal's structure and ground state.", "The gap in r²SCAN is typically 20 to 30% too narrow, by our tests."], "values": {"r²SCAN_gap_without_the_coupling_eV": 1.58, "r²SCAN_gap_with_the_coupling_eV": 1.57, "valence_top_at": "Γ", "conduction_bottom_at": "X", "valence_split_off_energy_eV": 0.018, "valence_spin_splitting_meV": 0, "valence_spin_splitting_coefficient_α_eV_Å": 0, "conduction_spin_splitting_meV": 0, "conduction_spin_splitting_coefficient_α_eV_Å": 0}, "structure": {"cell": {"a": 7.476}, "sites": [["Li", "4a", 0, 0, 0], ["Sr", "8c", 0.25, 0.25, 0.25], ["Mn", "4b", 0.5, 0.5, 0.5], ["H", "24e", 0.2678, 0, 0]], "relaxed_in": "r²SCAN", "starting_structure": "a calculated one from the Open Quantum Materials Database"}, "ground_state": {"method": "r²SCAN", "program": "dft", "energy_above_hull_meV_per_atom": 40, "magnetic_order": "none"}, "notes_on_the_results": {"notes": ["Without the coupling, the valence edge at Γ is a threefold level. With it, the edge there is twofold, counting spins, and a fourfold level lies 18 meV lower, which is the split-off energy. The coupling has the reverse of its sign in p orbitals, so papers often give this energy a minus sign.", "Without the coupling, the conduction edge isn't a threefold level that lies clear of the other bands, so it gets no split-off energy."]}, "run_times": {"this_property": ["r²SCAN+SOC single point with band energies (10 atoms, 5×5×5 k-mesh, with a search for the band edges over many further k-points): 11 s on 16 vCPUs (Intel Xeon)."]}}